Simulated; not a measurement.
{"formula": "C4H8CuN4O8", "space_group": "C2/c", "property": "surface energy and band edges", "of": {"face": "(1 1 0)", "terminations": ["O, with H at 0.39 Å beneath it as cut", "2 H, with O at 0.15 Å beneath it as cut"]}, "method": {"name": "r²SCAN+rVV10 on a slab, with HSE06 for the band edges that are marked so", "program": "dft", "known_error": "Magnets with a gap are untested, and on ten faces of other crystals ionisation energies were on average 0.8 eV too low in r²SCAN and 0.4 eV off in HSE06, and up to 1.7 and 1.1 too low."}, "notes": ["The slab was started in the crystal's magnetic order, and no other was tried at the face.", "Layers, chains or molecules can stay where the learned potential left them, with forces under the limit, so the outer atoms' moves are unsure.", "The moments are sizes, for each element's outermost atoms, however deep those lie. Each is within a sphere whose radius is about 0.4 of its atom's shortest bond, so a change in that bond at the face changes the value by that alone.", "The slab's two sides differ, so its energy and stress are their means, and any pair of numbers is in the order of the terminations.", "The slab's atoms weren't shaken in DFT, so any distortion that orders the orbitals at the face may have been missed. In our tests with a U on six faces whose ions have a choice of orbitals, shaking lowered two surface energies, by 12 and 23%.", "The slab is bare and stoichiometric. A learned potential (PET-OMat) chose its cut and starting positions, from which r²SCAN+rVV10 relaxed it, with its middle held. A reconstruction may have been missed.", "The remaining notes are on the crystal's structure and ground state.", "Without a U, the gap in r²SCAN+rVV10 of a compound with moments on an open d shell can be several times too narrow.", "r²SCAN+rVV10 can choose the wrong magnetic order, or give one to a crystal that really has none."], "values": {"mean_surface_energy_J_per_m2": 0.32, "ionisation_energy_eV": [6.78, 5.89], "electron_affinity_eV": [5.28, 4.39], "ionisation_energy_hse06_eV": [8.2, 7.27], "electron_affinity_hse06_eV": [4.11, 3.18], "mean_tensile_surface_stress_averaged_over_directions_N_per_m": 0.2, "outer_atoms_move_out_from_slab_middle_A": [{"O": 0.28}, {"H": 0.05}], "moment_within_spheres_of_topmost_atoms_μB": [{"Cu": 0.7}, {"Cu": 0.69}], "their_moment_within_spheres_in_the_crystal_μB": [{"Cu": 0.7}, {"Cu": 0.7}]}, "structure": {"cell": {"a": 11.714, "b": 11.385, "c": 7.411, "beta": 112.22}, "sites": [["Cu", "4c", 0.25, 0.25, 0], ["C", "4e", 0, 0.0297, 0.25], ["C", "4e", 0, 0.7945, 0.25], ["C", "8f", 0.1005, 0.0333, 0.8718], ["O", "8f", 0.1307, 0.2352, 0.5043], ["O", "8f", 0.1329, 0.4165, 0.415], ["O", "8f", 0.1394, 0.3641, 0.0621], ["O", "8f", 0.1977, 0.3734, 0.7218], ["N", "8f", 0.101, 0.1509, 0.8678], ["N", "8f", 0.1537, 0.3393, 0.5477], ["H", "4e", 0, 0.1246, 0.25], ["H", "4e", 0, 0.6998, 0.25], ["H", "8f", 0.1393, 0.4452, 0.0145], ["H", "8f", 0.1395, 0.3709, 0.1948], ["H", "8f", 0.1819, 0.0094, 0.4737]], "relaxed_in": "r²SCAN+rVV10", "starting_structure": "a measured one from the Crystallography Open Database", "slab": {"atoms": 150, "thickness_A": 23.6, "surface_cell": {"a": 7.41, "b": 8.17, "gamma": 74.3}}}, "ground_state": {"method": "r²SCAN+rVV10", "program": "dft", "energy_above_hull_meV_per_atom": 460, "magnetic_order": "antiferromagnetic"}, "notes_on_the_results": {"notes": ["The cut breaks 1.7 Cu–N (2.00 Å) bonds per nm², besides 3.4 H···O (1.73 Å) hydrogen bonds, for the two new faces together.", "The remaining notes are on the crystal's structure and ground state.", "Its volume ends 6% smaller than in the measured structure from which it began. The calculation leaves out thermal and zero-point expansion."]}, "run_times": {"this_property": ["The learned potential PET-OMat, first guess at the structure, which DFT may not use (50 atoms): 23 s on 4 vCPUs (AMD EPYC).", "The learned potential PET-OMat, screening and relaxations of candidate slabs, 6 runs: from 8 s (at most 96 atoms) to 30 min (at most 200 atoms, 13 faces) on 16 vCPUs (AMD EPYC), summing to 57 min.", "r²SCAN+rVV10 single point, 14 runs (spin-polarised): from 15 s (50 atoms, 36 k-points) to 1.7 min (150 atoms, 9 k-points, cell with vacuum) on 16 vCPUs, summing to 14 min.", "r²SCAN+rVV10 relaxation in a fixed cell, 6 runs (spin-polarised, cell with vacuum): from 81 s (100 atoms, 6 k-points, 8 steps) to 2.7 min (150 atoms, 6 k-points, 8 steps) on 16 vCPUs (AMD EPYC), summing to 12 min.", "r²SCAN+rVV10 single point with band energies, 4 runs (spin-polarised): from 14 s (50 atoms, 18 k-points, bands at 1 k-point) to 3.7 min (150 atoms, 9 k-points, bands at 20 k-points, cell with vacuum) on 16 vCPUs, summing to 9.7 min.", "HSE06 single point with band energies (50 atoms, 18 k-points, bands at 4 k-points, spin-polarised): 74 s on 16 vCPUs (AMD EPYC).", "HSE06 single point, 3 runs (100 atoms, 4 k-points, spin-polarised, cell with vacuum): 2.7 to 3.3 min each on 16 vCPUs, summing to 9.0 min.", "Together these used 27 vCPU-hours.", "These runs were for 3 cuts of its faces together."]}}